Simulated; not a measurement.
{"formula": "FeF2", "space_group": "P4_2/mnm", "property": "relaxed structure and ground state", "method": {"name": "RPBE", "program": "dft", "in_general": "The crystal is relaxed with density functional theory in a plane-wave PAW code, using RPBE, a GGA functional, with spin. DFT starts from a learned potential's guess (PET-MAD or PET-OMat) where that lies near the starting structure, and from the starting structure too where the guess goes far. A few collinear magnetic orders are tried wherever a moment survives, and the relaxation keeps the starting symmetry unless such an order lowers it. All this is at 0 K, for perfectly ordered crystals, without zero-point energy, spin–orbit coupling, a Hubbard U or long-range dispersion forces."}, "structure": {"cell": {"a": 4.816, "c": 3.405}, "sites": [["Fe", "2a", 0, 0, 0], ["F", "4f", 0.2965, 0.2965, 0]], "relaxed_in": "RPBE", "starting_structure": "a measured one from the Crystallography Open Database", "before_relaxation": {"space_group": "P4_2/mnm", "cell": {"a": 4.695, "c": 3.31}, "sites": [["Fe", "2a", 0, 0, 0], ["F", "4f", 0.301, 0.301, 0]]}}, "values": {"volume_Å3_per_atom": 13.16, "density_g_per_cm3": 3.95, "formation_energy_eV_per_atom": -1.879, "band_gap_eV": 0.55, "least_direct_gap_eV": 0.55, "magnetic_order": "antiferromagnetic", "net_spin_moment_μB_per_formula_unit": 0.0, "largest_atomic_spin_moment_μB": 3.35}, "measured": ["Measured at an unlisted temperature: a = 4.695 Å and c = 3.310 Å (Baur and Khan, Acta Crystallographica B, 1971; COD 9007536). The relaxed volume is 8.2% larger. In the measured cell, the relaxed fractional coordinates put every atom within 0.03 Å of its measured place."], "notes_on_the_results": {"notes": ["Relaxed FeF₂: space group P4_2/mnm, 6 atoms in the primitive cell, 13.16 Å³ per atom, 3.95 g/cm³", "Neighbours: Fe has 6 F (2 at 2.02 and 4 at 2.20 Å) [FeF₆ octahedron, angles 78 to 102°]. F has 3 Fe (1 at 2.02 and 2 at 2.20 Å). The shortest Fe–Fe distance is 3.41 Å.", "Formation energy: −1.879 eV per atom, from ferromagnetic bcc Fe (space group Im-3m) and F₂ molecules.", "Magnetism: antiferromagnetic, with no net moment. Spins are parallel out to 3.41 Å, and opposed in all of the Fe–Fe pairs at 3.81 Å and in none at 4.82 Å. The spins form alternating (100) layers, 2.4 Å apart. The moments within atomic spheres, whose radii are about 0.4 of each atom's shortest bond and so grow with it, are Fe ±3.35 μB.", "This is the lowest state found from nine collinear starts. On the structure relaxed from parallel spins, rougher runs with fewer k-points give the states these energies in meV per Fe, by the share of Fe–Fe pairs that are opposed: this order (none at 3.42 Å, all at 3.81 Å and none at 4.82 Å), −37; none at 3.42 Å, half at 3.81 Å and half at 4.82 Å, −19.1; none at 3.42 Å, half at 3.81 Å and all at 4.82 Å, −18.9; half at 3.42 Å, half at 3.81 Å and half at 4.82 Å, −18.6; all at 3.42 Å, half at 3.81 Å and none at 4.82 Å, −18.1; parallel, 0. With each relaxed and with the full k-points, this state lies 38 meV per Fe below parallel spins. The list leaves out further states, from −17.8 up.", "Band gap (RPBE): 0.55 eV, direct, at A."]}, "run_times": {"this_calculation": ["RPBE single point, 16 runs: from 1 s (6 atoms, 144 k-points, light settings) to 42 s (24 atoms, 54 k-points, spin-polarised, light settings) on 4 vCPUs, summing to 2.1 min.", "RPBE relaxation, 2 runs (6 atoms, spin-polarised): 16 s (216 k-points, 7 steps) and 32 s (448 k-points, 5 steps) on 4 vCPUs (AMD EPYC).", "RPBE single point with band energies, 2 runs (6 atoms, 448 k-points, spin-polarised): 9 s (bands at 11 k-points) and 24 s (bands at 264 k-points) on 4 vCPUs.", "Together these used 14 vCPU-minutes."]}}